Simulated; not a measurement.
{"material": "amorphous Be₀.₆Hf₀.₄O₁.₄ on 4H-SiC", "family": "amorphous insulators on GaN and silicon carbide", "design": {"channel": "4H-SiC", "host": "Be", "guest": "Hf", "share": 0.4, "nitrogen": 0}, "what": "one periodic stack of amorphous Be₀.₆Hf₀.₄O₁.₄ and 4H-SiC(0001), with two interfaces", "formula": "Be27Hf18C120H24O75Si120", "method": "Quenched from the melt with the learned potential PET-MAD, and partly relaxed in r²SCAN with the channel's inner planes held. The barriers use this stack's line-up, HSE06 edges for the channel, and dielectric-dependent PBE0 edges for the vibrating glass. The channel is two mirrored halves, whose backs are capped with hydrogen and face each other across a gap.", "check_against_measurements": {"summary": "Barriers for holes were compared with 18 photoemission values from three groups, mostly of simple oxides on GaN. A change of insulator within one group's values was 0.63 eV off, against 1.03 eV for predicting no change, but among the metal oxides alone it was hardly better than predicting no change. Barriers for electrons failed the same check (1.6 eV off, no better than no change), and oxynitrides, the interface's own dipole and the other properties are unchecked.", "properties": {"barrier for holes": {"bar": "missed, with an error in a change of 0.63 eV, where 0.5 was allowed and predicting no change gives 1.03", "least_change_taken_as_resolved": "0.65 eV"}}, "failed": {"barrier for electrons": "an error in a change of 1.63 eV, against a bar of 0.50 and 1.60 for predicting no change"}}, "known_limit": "Against 12 measured cases on GaN and SiC, ten of this method's conduction edges were within about 0.8 eV, as often high as low. MgO's was about 3 eV too low, and that of an oxide of Al and Ti 1.5 eV too high. So a change in the barrier for electrons between insulators was no better than predicting none.", "caveats": ["By our own rule, a cell is partly crystallised if its cations' strongest Bragg peak is over half a perfect crystal's. Glassy ones have 0.15 to 0.4 of it, and some lie between.", "The hybrid's gaps of these glasses can miss those of real films by about 2 eV either way. Silica's is 9.9 eV against a measured 8.9 (Afanas'ev and Stesmans, 2000), and MgO's barriers on GaN are 2.3 eV for holes and 0.1 for electrons, against a measured 1.2 and 2.8 (Supardan and colleagues, 2019)."], "quench_ps": 14.1, "partly_crystallised": false, "strongest_bragg_peak_of_the_cations": 0.221, "barriers_ev": {"electrons": 1.07, "holes": 2.745}, "r2scan_gap_at_one_k_point_ev": 2.676, "largest_force_left_ev_angstrom": 0.332, "structure_from_learned_potential": {"lattice_angstrom": [[9.228, 5.328, 0.0], [-9.228, 5.328, 0.0], [0.0, 0.0, 43.08]], "sites_fractional": [["Si", 0.996, 0.4979, 0.6389], ["Si", 0.1686, 0.8385, 0.6363], ["Si", 0.002, 0.003, 0.6349], ["Si", 0.1693, 0.3358, 0.6375], ["Si", 0.3312, 0.6742, 0.6372], ["Si", 0.3321, 0.17, 0.6345], ["Si", 0.496, 0.5006, 0.6355], ["Si", 0.6674, 0.8344, 0.6345], ["Si", 0.5032, 0.0073, 0.6376], ["Si", 0.6662, 0.3353, 0.6368], ["Si", 0.8262, 0.6612, 0.637], ["Si", 0.8349, 0.1699, 0.636], ["C", 0.1629, 0.6682, 0.6228], ["C", 0.3358, 0.0035, 0.6213], ["C", 0.1657, 0.1691, 0.6202], ["C", 0.3323, 0.5063, 0.6221], ["C", 0.5005, 0.8382, 0.6224], ["C", 0.4996, 0.3359, 0.6212], ["C", 0.6642, 0.6663, 0.6211], ["C", 0.834, 0.0019, 0.6211], ["C", 0.6676, 0.1694, 0.6222], ["C", 0.8333, 0.5006, 0.6218], ["C", 0.9971, 0.8316, 0.6228], ["C", 0.002, 0.3358, 0.6226], ["Si", 0.1654, 0.6664, 0.5785], ["Si", 0.3341, 0.0005, 0.5777], ["Si", 0.1663, 0.1673, 0.5773], ["Si", 0.3328, 0.5013, 0.5781], ["Si", 0.4997, 0.8341, 0.5781], ["Si", 0.5, 0.3338, 0.5777], ["Si", 0.6661, 0.6661, 0.5775], ["Si", 0.8337, 0.0006, 0.5775], ["Si", 0.6665, 0.167, 0.5781], ["Si", 0.8338, 0.5002, 0.5782], ["Si", 0.9995, 0.8324, 0.5782], ["Si", 0.0006, 0.334, 0.5785], ["C", 0.1667, 0.5, 0.5632], ["C", 0.3333, 0.8333, 0.5632], ["C", 0.1667, 1.0, 0.5632], ["C", 0.3333, 0.3333, 0.5632], ["C", 0.5, 0.6667, 0.5632], ["C", 0.5, 0.1667, 0.5632], ["C", 0.6667, 0.5, 0.5632], ["C", 0.8333, 0.8333, 0.5632], ["C", 0.6667, 1.0, 0.5632], ["C", 0.8333, 0.3333, 0.5632], ["C", 0.0, 0.6667, 0.5632], ["C", 0.0, 0.1667, 0.5632], ["Si", 0.1667, 0.5, 0.5192], ["Si", 0.3333, 0.8333, 0.5192], ["Si", 0.1667, 1.0, 0.5192], ["Si", 0.3333, 0.3333, 0.5192], ["Si", 0.5, 0.6667, 0.5192], ["Si", 0.5, 0.1667, 0.5192], ["Si", 0.6667, 0.5, 0.5192], ["Si", 0.8333, 0.8333, 0.5192], ["Si", 0.6667, 1.0, 0.5192], ["Si", 0.8333, 0.3333, 0.5192], ["Si", 0.0, 0.6667, 0.5192], ["Si", 0.0, 0.1667, 0.5192], ["C", 0.1667, 0.6667, 0.5046], ["C", 0.3333, 0.0, 0.5046], ["C", 0.1667, 0.1667, 0.5046], ["C", 0.3333, 0.5, 0.5046], ["C", 0.5, 0.8333, 0.5046], ["C", 0.5, 0.3333, 0.5046], ["C", 0.6667, 0.6667, 0.5046], ["C", 0.8333, 0.0, 0.5046], ["C", 0.6667, 0.1667, 0.5046], ["C", 0.8333, 0.5, 0.5046], ["C", 0.0, 0.8333, 0.5046], ["C", 0.0, 0.3333, 0.5046], ["Si", 0.1667, 0.6667, 0.4608], ["Si", 0.3333, 0.0, 0.4608], ["Si", 0.1667, 0.1667, 0.4608], ["Si", 0.3333, 0.5, 0.4608], ["Si", 0.5, 0.8333, 0.4608], ["Si", 0.5, 0.3333, 0.4608], ["Si", 0.6667, 0.6667, 0.4608], ["Si", 0.8333, 0.0, 0.4608], ["Si", 0.6667, 0.1667, 0.4608], ["Si", 0.8333, 0.5, 0.4608], ["Si", 0.0, 0.8333, 0.4608], ["Si", 0.0, 0.3333, 0.4608], ["C", 1.0, 0.5, 0.4463], ["C", 0.1667, 0.8333, 0.4463], ["C", 0.0, 0.0, 0.4463], ["C", 0.1667, 0.3333, 0.4463], ["C", 0.3333, 0.6667, 0.4463], ["C", 0.3333, 0.1667, 0.4463], ["C", 0.5, 0.5, 0.4463], ["C", 0.6667, 0.8333, 0.4463], ["C", 0.5, 1.0, 0.4463], ["C", 0.6667, 0.3333, 0.4463], ["C", 0.8333, 0.6667, 0.4463], ["C", 0.8333, 0.1667, 0.4463], ["Si", 1.0, 0.5, 0.4023], ["Si", 0.1667, 0.8333, 0.4023], ["Si", 0.0, 0.0, 0.4023], ["Si", 0.1667, 0.3333, 0.4023], ["Si", 0.3333, 0.6667, 0.4023], ["Si", 0.3333, 0.1667, 0.4023], ["Si", 0.5, 0.5, 0.4023], ["Si", 0.6667, 0.8333, 0.4023], ["Si", 0.5, 1.0, 0.4023], ["Si", 0.6667, 0.3333, 0.4023], ["Si", 0.8333, 0.6667, 0.4023], ["Si", 0.8333, 0.1667, 0.4023], ["C", 0.1667, 0.6667, 0.3877], ["C", 0.3333, 0.0, 0.3877], ["C", 0.1667, 0.1667, 0.3877], ["C", 0.3333, 0.5, 0.3877], ["C", 0.5, 0.8333, 0.3877], ["C", 0.5, 0.3333, 0.3877], ["C", 0.6667, 0.6667, 0.3877], ["C", 0.8333, 0.0, 0.3877], ["C", 0.6667, 0.1667, 0.3877], ["C", 0.8333, 0.5, 0.3877], ["C", 0.0, 0.8333, 0.3877], ["C", 0.0, 0.3333, 0.3877], ["H", 0.1667, 0.6667, 0.3629], ["H", 0.3333, 0.0, 0.3629], ["H", 0.1667, 0.1667, 0.3629], ["H", 0.3333, 0.5, 0.3629], ["H", 0.5, 0.8333, 0.3629], ["H", 0.5, 0.3333, 0.3629], ["H", 0.6667, 0.6667, 0.3629], ["H", 0.8333, 0.0, 0.3629], ["H", 0.6667, 0.1667, 0.3629], ["H", 0.8333, 0.5, 0.3629], ["H", 0.0, 0.8333, 0.3629], ["H", 0.0, 0.3333, 0.3629], ["Si", 0.9983, 0.5004, 1.0], ["Si", 0.1694, 0.8376, 0.0006], ["Si", 0.0057, 0.0027, 0.9996], ["Si", 0.1658, 0.3368, 0.9976], ["Si", 0.3377, 0.6767, 0.001], ["Si", 0.3378, 0.1758, 0.0019], ["Si", 0.5044, 0.5053, 0.9991], ["Si", 0.6691, 0.8401, 0.9992], ["Si", 0.5089, 0.011, 0.0018], ["Si", 0.6675, 0.3347, 0.0001], ["Si", 0.8348, 0.6687, 0.0004], ["Si", 0.8366, 0.1714, 0.9996], ["C", 0.1666, 0.6689, 0.0144], ["C", 0.3369, 0.0048, 0.0145], ["C", 0.167, 0.1716, 0.0142], ["C", 0.3345, 0.5038, 0.0125], ["C", 0.5058, 0.8408, 0.0155], ["C", 0.5048, 0.3407, 0.0154], ["C", 0.6693, 0.6731, 0.0138], ["C", 0.8378, 0.0037, 0.0133], ["C", 0.6734, 0.1729, 0.0159], ["C", 0.8339, 0.5024, 0.0147], ["C", 0.0028, 0.8362, 0.0147], ["C", 0.0023, 0.3366, 0.0142], ["Si", 0.1663, 0.6668, 0.0584], ["Si", 0.3339, 0.0006, 0.0586], ["Si", 0.1661, 0.1678, 0.0582], ["Si", 0.3332, 0.5, 0.0576], ["Si", 0.5014, 0.8346, 0.0588], ["Si", 0.5012, 0.3351, 0.0587], ["Si", 0.6669, 0.6677, 0.0581], ["Si", 0.834, 0.0006, 0.058], ["Si", 0.6682, 0.1679, 0.0589], ["Si", 0.8332, 0.5001, 0.0584], ["Si", 0.0004, 0.8338, 0.0585], ["Si", 0.0004, 0.3338, 0.0582], ["C", 0.1667, 0.5, 0.0729], ["C", 0.3333, 0.8333, 0.0729], ["C", 0.1667, 1.0, 0.0729], ["C", 0.3333, 0.3333, 0.0729], ["C", 0.5, 0.6667, 0.0729], ["C", 0.5, 0.1667, 0.0729], ["C", 0.6667, 0.5, 0.0729], ["C", 0.8333, 0.8333, 0.0729], ["C", 0.6667, 1.0, 0.0729], ["C", 0.8333, 0.3333, 0.0729], ["C", 0.0, 0.6667, 0.0729], ["C", 0.0, 0.1667, 0.0729], ["Si", 0.1667, 0.5, 0.1169], ["Si", 0.3333, 0.8333, 0.1169], ["Si", 0.1667, 1.0, 0.1169], ["Si", 0.3333, 0.3333, 0.1169], ["Si", 0.5, 0.6667, 0.1169], ["Si", 0.5, 0.1667, 0.1169], ["Si", 0.6667, 0.5, 0.1169], ["Si", 0.8333, 0.8333, 0.1169], ["Si", 0.6667, 1.0, 0.1169], ["Si", 0.8333, 0.3333, 0.1169], ["Si", 0.0, 0.6667, 0.1169], ["Si", 0.0, 0.1667, 0.1169], ["C", 0.1667, 0.6667, 0.1315], ["C", 0.3333, 0.0, 0.1315], ["C", 0.1667, 0.1667, 0.1315], ["C", 0.3333, 0.5, 0.1315], ["C", 0.5, 0.8333, 0.1315], ["C", 0.5, 0.3333, 0.1315], ["C", 0.6667, 0.6667, 0.1315], ["C", 0.8333, 0.0, 0.1315], ["C", 0.6667, 0.1667, 0.1315], ["C", 0.8333, 0.5, 0.1315], ["C", 0.0, 0.8333, 0.1315], ["C", 0.0, 0.3333, 0.1315], ["Si", 0.1667, 0.6667, 0.1754], ["Si", 0.3333, 0.0, 0.1754], ["Si", 0.1667, 0.1667, 0.1754], ["Si", 0.3333, 0.5, 0.1754], ["Si", 0.5, 0.8333, 0.1754], ["Si", 0.5, 0.3333, 0.1754], ["Si", 0.6667, 0.6667, 0.1754], ["Si", 0.8333, 0.0, 0.1754], ["Si", 0.6667, 0.1667, 0.1754], ["Si", 0.8333, 0.5, 0.1754], ["Si", 0.0, 0.8333, 0.1754], ["Si", 0.0, 0.3333, 0.1754], ["C", 1.0, 0.5, 0.1898], ["C", 0.1667, 0.8333, 0.1898], ["C", 0.0, 0.0, 0.1898], ["C", 0.1667, 0.3333, 0.1898], ["C", 0.3333, 0.6667, 0.1898], ["C", 0.3333, 0.1667, 0.1898], ["C", 0.5, 0.5, 0.1898], ["C", 0.6667, 0.8333, 0.1898], ["C", 0.5, 1.0, 0.1898], ["C", 0.6667, 0.3333, 0.1898], ["C", 0.8333, 0.6667, 0.1898], ["C", 0.8333, 0.1667, 0.1898], ["Si", 1.0, 0.5, 0.2338], ["Si", 0.1667, 0.8333, 0.2338], ["Si", 0.0, 0.0, 0.2338], ["Si", 0.1667, 0.3333, 0.2338], ["Si", 0.3333, 0.6667, 0.2338], ["Si", 0.3333, 0.1667, 0.2338], ["Si", 0.5, 0.5, 0.2338], ["Si", 0.6667, 0.8333, 0.2338], ["Si", 0.5, 1.0, 0.2338], ["Si", 0.6667, 0.3333, 0.2338], ["Si", 0.8333, 0.6667, 0.2338], ["Si", 0.8333, 0.1667, 0.2338], ["C", 0.1667, 0.6667, 0.2484], ["C", 0.3333, 0.0, 0.2484], ["C", 0.1667, 0.1667, 0.2484], ["C", 0.3333, 0.5, 0.2484], ["C", 0.5, 0.8333, 0.2484], ["C", 0.5, 0.3333, 0.2484], ["C", 0.6667, 0.6667, 0.2484], ["C", 0.8333, 0.0, 0.2484], ["C", 0.6667, 0.1667, 0.2484], ["C", 0.8333, 0.5, 0.2484], ["C", 0.0, 0.8333, 0.2484], ["C", 0.0, 0.3333, 0.2484], ["H", 0.1667, 0.6667, 0.2733], ["H", 0.3333, 0.0, 0.2733], ["H", 0.1667, 0.1667, 0.2733], ["H", 0.3333, 0.5, 0.2733], ["H", 0.5, 0.8333, 0.2733], ["H", 0.5, 0.3333, 0.2733], ["H", 0.6667, 0.6667, 0.2733], ["H", 0.8333, 0.0, 0.2733], ["H", 0.6667, 0.1667, 0.2733], ["H", 0.8333, 0.5, 0.2733], ["H", 0.0, 0.8333, 0.2733], ["H", 0.0, 0.3333, 0.2733], ["O", 0.3478, 0.3129, 0.7237], ["O", 0.7768, 0.1376, 0.7771], ["O", 0.9804, 0.8171, 0.9164], ["O", 0.9127, 0.35, 0.7405], ["O", 0.8189, 0.9116, 0.8502], ["O", 0.777, 0.6616, 0.826], ["O", 0.1509, 0.6079, 0.8601], ["O", 0.843, 0.1749, 0.9612], ["O", 0.7379, 0.4971, 0.91], ["Hf", 0.3943, 0.101, 0.8844], ["Be", 0.1165, 0.9235, 0.938], ["O", 0.0131, 0.0045, 0.6734], ["Hf", 0.2961, 0.3625, 0.8701], ["O", 0.2508, 0.153, 0.8632], ["O", 0.3521, 0.9193, 0.863], ["Be", 0.9081, 0.9238, 0.752], ["O", 0.3428, 0.1938, 0.9655], ["Be", 0.594, 0.1765, 0.9439], ["Be", 0.1764, 0.0165, 0.6854], ["O", 0.5325, 0.025, 0.9636], ["O", 0.3265, 0.7048, 0.675], ["O", 0.0633, 0.3039, 0.7811], ["Be", 0.9355, 0.2119, 0.7582], ["Hf", 0.1616, 0.7247, 0.8221], ["Be", 0.7599, 0.1233, 0.8139], ["O", 0.6551, 0.2994, 0.7885], ["O", 0.835, 0.1592, 0.6738], ["O", 0.5104, 0.4352, 0.7886], ["O", 0.2503, 0.0384, 0.9182], ["Be", 0.3364, 0.8647, 0.6887], ["O", 0.3728, 0.7912, 0.8175], ["Be", 0.8647, 0.0607, 0.8658], ["O", 0.1546, 0.6725, 0.9172], ["Hf", 0.9867, 0.2861, 0.9285], ["Be", 0.4832, 0.9135, 0.8445], ["O", 0.4165, 0.8663, 0.9206], ["O", 0.1464, 0.3317, 0.9589], ["O", 0.525, 0.8562, 0.7722], ["Be", 0.5428, 0.1559, 0.8083], ["O", 0.3863, 0.314, 0.909], ["O", 0.3606, 0.879, 0.7258], ["O", 0.1656, 0.5302, 0.722], ["Be", 0.3288, 0.3276, 0.6872], ["O", 0.6572, 0.9846, 0.7249], ["O", 0.0114, 0.5066, 0.8122], ["Hf", 0.632, 0.6635, 0.7046], ["O", 0.5428, 0.4809, 0.8612], ["O", 0.4838, 0.4916, 0.674], ["O", 0.382, 0.0134, 0.7902], ["Be", 0.4919, 0.8394, 0.7352], ["O", 0.4775, 0.2102, 0.8349], ["Be", 0.4005, 0.4925, 0.8004], ["O", 0.1038, 0.3395, 0.8831], ["O", 0.9681, 0.1009, 0.738], ["Hf", 0.647, 0.4409, 0.825], ["O", 0.0113, 0.9892, 0.9608], ["Hf", 0.9421, 0.6079, 0.9296], ["Hf", 0.2249, 0.9224, 0.7544], ["Be", 0.4674, 0.9284, 0.7953], ["O", 0.2832, 0.1566, 0.7704], ["O", 0.5357, 0.8333, 0.866], ["O", 0.8379, 0.6675, 0.9625], ["O", 0.5921, 0.0427, 0.8209], ["Hf", 0.6287, 0.714, 0.8555], ["O", 0.8061, 0.826, 0.7242], ["Be", 0.4368, 0.7099, 0.7949], ["O", 0.2741, 0.3548, 0.8227], ["O", 0.9814, 0.4838, 0.6764], ["O", 0.1834, 0.0241, 0.7209], ["O", 0.7956, 0.9078, 0.7799], ["Be", 0.2222, 0.169, 0.7374], ["O", 0.3133, 0.1714, 0.6722], ["Be", 0.3088, 0.1901, 0.9332], ["O", 0.6848, 0.7268, 0.9036], ["Hf", 0.9147, 0.8756, 0.8106], ["O", 0.9014, 0.3927, 0.9034], ["O", 0.6584, 0.3153, 0.9628], ["O", 0.9862, 0.4909, 0.9618], ["Hf", 0.8411, 0.8889, 0.9286], ["O", 0.664, 0.8538, 0.9599], ["Be", 0.7238, 0.4777, 0.6914], ["O", 0.6815, 0.8318, 0.6727], ["Be", 0.6957, 0.9676, 0.7649], ["O", 0.4679, 0.6856, 0.7216], ["Be", 0.2648, 0.7757, 0.9427], ["O", 0.0175, 0.8812, 0.7687], ["O", 0.4946, 0.0042, 0.6764], ["Be", 0.5065, 0.8696, 0.9498], ["O", 0.3556, 0.7216, 0.9643], ["Hf", 0.5617, 0.516, 0.9178], ["O", 0.6662, 0.3389, 0.6741], ["O", 0.1682, 0.8357, 0.9618], ["Be", 0.3133, 0.6197, 0.7058], ["Be", 0.0083, 0.4385, 0.708], ["O", 0.6561, 0.4954, 0.7237], ["O", 0.1943, 0.8727, 0.6743], ["Be", 0.7348, 0.2506, 0.7584], ["Hf", 0.9656, 0.4004, 0.8551], ["O", 0.0653, 0.095, 0.8146], ["Hf", 0.1158, 0.5047, 0.7674], ["O", 0.1564, 0.7195, 0.7744], ["O", 0.79, 0.6321, 0.6748], ["O", 0.3149, 0.5598, 0.7808], ["Hf", 0.5137, 0.3272, 0.7498], ["O", 0.8684, 0.1831, 0.8427], ["O", 0.5158, 0.5165, 0.9612], ["O", 0.1151, 0.884, 0.826], ["O", 0.5909, 0.2011, 0.9065], ["O", 0.397, 0.5665, 0.8927], ["Be", 0.7306, 0.3566, 0.894], ["Be", 0.1239, 0.2536, 0.8059], ["Hf", 0.3317, 0.7176, 0.8883], ["O", 0.5961, 0.1963, 0.7344], ["O", 0.5078, 0.6473, 0.8178], ["O", 0.7687, 0.3897, 0.8554], ["Hf", 0.8469, 0.0123, 0.6999], ["Be", 0.5778, 0.0723, 0.7107], ["O", 0.1942, 0.3393, 0.6746], ["Hf", 0.2602, 0.1034, 0.8173], ["O", 0.8915, 0.0733, 0.9038]]}, "structure_after_r2scan": {"lattice_angstrom": [[9.228, 5.328, 0.0], [-9.228, 5.328, 0.0], [0.0, 0.0, 43.08]], "sites_fractional": [["Si", 0.9959, 0.492, 0.6393], ["Si", 0.1695, 0.8324, 0.636], ["Si", 0.0037, 0.9972, 0.6348], ["Si", 0.1702, 0.33, 0.6377], ["Si", 0.3315, 0.6675, 0.6364], ["Si", 0.3322, 0.1637, 0.6343], ["Si", 0.4958, 0.4937, 0.6353], ["Si", 0.6675, 0.8275, 0.6345], ["Si", 0.5033, 0.0006, 0.6373], ["Si", 0.6661, 0.3292, 0.6363], ["Si", 0.8271, 0.6557, 0.6364], ["Si", 0.8341, 0.1631, 0.6368], ["C", 0.1628, 0.6622, 0.6227], ["C", 0.3362, 0.9983, 0.6212], ["C", 0.1662, 0.1642, 0.6203], ["C", 0.3324, 0.5004, 0.6221], ["C", 0.5012, 0.8326, 0.6223], ["C", 0.4995, 0.33, 0.6211], ["C", 0.6641, 0.6604, 0.621], ["C", 0.8346, 0.9966, 0.6216], ["C", 0.668, 0.1639, 0.6222], ["C", 0.8339, 0.4953, 0.6217], ["C", 0.998, 0.8265, 0.6226], ["C", 0.0016, 0.33, 0.6233], ["Si", 0.1651, 0.6652, 0.5784], ["Si", 0.3343, 0.9999, 0.5776], ["Si", 0.1662, 0.1666, 0.5773], ["Si", 0.3328, 0.5003, 0.5781], ["Si", 0.5001, 0.8334, 0.578], ["Si", 0.5, 0.3328, 0.5776], ["Si", 0.6659, 0.665, 0.5774], ["Si", 0.8339, 0.9999, 0.5777], ["Si", 0.6667, 0.1661, 0.5781], ["Si", 0.834, 0.4993, 0.5781], ["Si", 0.9995, 0.8315, 0.5781], ["Si", 0.0005, 0.333, 0.5787], ["C", 0.1667, 0.5, 0.5632], ["C", 0.3333, 0.8333, 0.5632], ["C", 0.1667, 1.0, 0.5632], ["C", 0.3333, 0.3333, 0.5632], ["C", 0.5, 0.6667, 0.5632], ["C", 0.5, 0.1667, 0.5632], ["C", 0.6667, 0.5, 0.5632], ["C", 0.8333, 0.8333, 0.5632], ["C", 0.6667, 1.0, 0.5632], ["C", 0.8333, 0.3333, 0.5632], ["C", 0.0, 0.6667, 0.5632], ["C", 0.0, 0.1667, 0.5632], ["Si", 0.1667, 0.5, 0.5192], ["Si", 0.3333, 0.8333, 0.5192], ["Si", 0.1667, 1.0, 0.5192], ["Si", 0.3333, 0.3333, 0.5192], ["Si", 0.5, 0.6667, 0.5192], ["Si", 0.5, 0.1667, 0.5192], ["Si", 0.6667, 0.5, 0.5192], ["Si", 0.8333, 0.8333, 0.5192], ["Si", 0.6667, 1.0, 0.5192], ["Si", 0.8333, 0.3333, 0.5192], ["Si", 0.0, 0.6667, 0.5192], ["Si", 0.0, 0.1667, 0.5192], ["C", 0.1667, 0.6667, 0.5046], ["C", 0.3333, 0.0, 0.5046], ["C", 0.1667, 0.1667, 0.5046], ["C", 0.3333, 0.5, 0.5046], ["C", 0.5, 0.8333, 0.5046], ["C", 0.5, 0.3333, 0.5046], ["C", 0.6667, 0.6667, 0.5046], ["C", 0.8333, 0.0, 0.5046], ["C", 0.6667, 0.1667, 0.5046], ["C", 0.8333, 0.5, 0.5046], ["C", 0.0, 0.8333, 0.5046], ["C", 0.0, 0.3333, 0.5046], ["Si", 0.1667, 0.6667, 0.4608], ["Si", 0.3333, 0.0, 0.4608], ["Si", 0.1667, 0.1667, 0.4608], ["Si", 0.3333, 0.5, 0.4608], ["Si", 0.5, 0.8333, 0.4608], ["Si", 0.5, 0.3333, 0.4608], ["Si", 0.6667, 0.6667, 0.4608], ["Si", 0.8333, 0.0, 0.4608], ["Si", 0.6667, 0.1667, 0.4608], ["Si", 0.8333, 0.5, 0.4608], ["Si", 0.0, 0.8333, 0.4608], ["Si", 0.0, 0.3333, 0.4608], ["C", 1.0, 0.5, 0.4463], ["C", 0.1667, 0.8333, 0.4463], ["C", 0.0, 0.0, 0.4463], ["C", 0.1667, 0.3333, 0.4463], ["C", 0.3333, 0.6667, 0.4463], ["C", 0.3333, 0.1667, 0.4463], ["C", 0.5, 0.5, 0.4463], ["C", 0.6667, 0.8333, 0.4463], ["C", 0.5, 1.0, 0.4463], ["C", 0.6667, 0.3333, 0.4463], ["C", 0.8333, 0.6667, 0.4463], ["C", 0.8333, 0.1667, 0.4463], ["Si", 1.0, 0.5, 0.4023], ["Si", 0.1667, 0.8333, 0.4023], ["Si", 0.0, 0.0, 0.4023], ["Si", 0.1667, 0.3333, 0.4023], ["Si", 0.3333, 0.6667, 0.4023], ["Si", 0.3333, 0.1667, 0.4023], ["Si", 0.5, 0.5, 0.4023], ["Si", 0.6667, 0.8333, 0.4023], ["Si", 0.5, 1.0, 0.4023], ["Si", 0.6667, 0.3333, 0.4023], ["Si", 0.8333, 0.6667, 0.4023], ["Si", 0.8333, 0.1667, 0.4023], ["C", 0.1667, 0.6667, 0.3877], ["C", 0.3333, 0.0, 0.3877], ["C", 0.1667, 0.1667, 0.3877], ["C", 0.3333, 0.5, 0.3877], ["C", 0.5, 0.8333, 0.3877], ["C", 0.5, 0.3333, 0.3877], ["C", 0.6667, 0.6667, 0.3877], ["C", 0.8333, 0.0, 0.3877], ["C", 0.6667, 0.1667, 0.3877], ["C", 0.8333, 0.5, 0.3877], ["C", 0.0, 0.8333, 0.3877], ["C", 0.0, 0.3333, 0.3877], ["H", 0.1667, 0.6667, 0.3629], ["H", 0.3333, 0.0, 0.3629], ["H", 0.1667, 0.1667, 0.3629], ["H", 0.3333, 0.5, 0.3629], ["H", 0.5, 0.8333, 0.3629], ["H", 0.5, 0.3333, 0.3629], ["H", 0.6667, 0.6667, 0.3629], ["H", 0.8333, 0.0, 0.3629], ["H", 0.6667, 0.1667, 0.3629], ["H", 0.8333, 0.5, 0.3629], ["H", 0.0, 0.8333, 0.3629], ["H", 0.0, 0.3333, 0.3629], ["Si", 0.9984, 0.5019, 0.0011], ["Si", 0.1699, 0.835, 0.9997], ["Si", 0.9983, 0.0041, 0.9991], ["Si", 0.162, 0.3332, 0.998], ["Si", 0.3361, 0.673, 0.0018], ["Si", 0.3301, 0.1704, 0.0011], ["Si", 0.4997, 0.502, 0.0002], ["Si", 0.6671, 0.8368, 0.9998], ["Si", 0.5064, 0.0067, 0.0011], ["Si", 0.6621, 0.334, 1.0], ["Si", 0.8311, 0.6662, 0.9995], ["Si", 0.8315, 0.1726, 0.9982], ["C", 0.1664, 0.6687, 0.015], ["C", 0.3349, 0.0025, 0.0139], ["C", 0.1627, 0.1685, 0.0146], ["C", 0.3311, 0.5008, 0.0131], ["C", 0.5037, 0.8382, 0.0158], ["C", 0.4985, 0.3357, 0.0152], ["C", 0.6675, 0.6703, 0.0141], ["C", 0.8325, 0.0048, 0.0135], ["C", 0.6689, 0.1727, 0.0151], ["C", 0.8303, 0.5011, 0.0144], ["C", 0.0006, 0.8355, 0.0126], ["C", 0.9985, 0.3349, 0.014], ["Si", 0.1666, 0.6671, 0.0587], ["Si", 0.3336, 0.0, 0.0582], ["Si", 0.1653, 0.1671, 0.0583], ["Si", 0.3323, 0.4992, 0.0579], ["Si", 0.5013, 0.8344, 0.0589], ["Si", 0.5, 0.3337, 0.0586], ["Si", 0.667, 0.6675, 0.0582], ["Si", 0.8331, 0.0013, 0.0579], ["Si", 0.6676, 0.168, 0.0586], ["Si", 0.8322, 0.4999, 0.0584], ["Si", 0.0002, 0.8337, 0.0578], ["Si", 0.9994, 0.3329, 0.058], ["C", 0.1667, 0.5, 0.0729], ["C", 0.3333, 0.8333, 0.0729], ["C", 0.1667, 1.0, 0.0729], ["C", 0.3333, 0.3333, 0.0729], ["C", 0.5, 0.6667, 0.0729], ["C", 0.5, 0.1667, 0.0729], ["C", 0.6667, 0.5, 0.0729], ["C", 0.8333, 0.8333, 0.0729], ["C", 0.6667, 1.0, 0.0729], ["C", 0.8333, 0.3333, 0.0729], ["C", 0.0, 0.6667, 0.0729], ["C", 0.0, 0.1667, 0.0729], ["Si", 0.1667, 0.5, 0.1169], ["Si", 0.3333, 0.8333, 0.1169], ["Si", 0.1667, 1.0, 0.1169], ["Si", 0.3333, 0.3333, 0.1169], ["Si", 0.5, 0.6667, 0.1169], ["Si", 0.5, 0.1667, 0.1169], ["Si", 0.6667, 0.5, 0.1169], ["Si", 0.8333, 0.8333, 0.1169], ["Si", 0.6667, 1.0, 0.1169], ["Si", 0.8333, 0.3333, 0.1169], ["Si", 0.0, 0.6667, 0.1169], ["Si", 0.0, 0.1667, 0.1169], ["C", 0.1667, 0.6667, 0.1315], ["C", 0.3333, 0.0, 0.1315], ["C", 0.1667, 0.1667, 0.1315], ["C", 0.3333, 0.5, 0.1315], ["C", 0.5, 0.8333, 0.1315], ["C", 0.5, 0.3333, 0.1315], ["C", 0.6667, 0.6667, 0.1315], ["C", 0.8333, 0.0, 0.1315], ["C", 0.6667, 0.1667, 0.1315], ["C", 0.8333, 0.5, 0.1315], ["C", 0.0, 0.8333, 0.1315], ["C", 0.0, 0.3333, 0.1315], ["Si", 0.1667, 0.6667, 0.1754], ["Si", 0.3333, 0.0, 0.1754], ["Si", 0.1667, 0.1667, 0.1754], ["Si", 0.3333, 0.5, 0.1754], ["Si", 0.5, 0.8333, 0.1754], ["Si", 0.5, 0.3333, 0.1754], ["Si", 0.6667, 0.6667, 0.1754], ["Si", 0.8333, 0.0, 0.1754], ["Si", 0.6667, 0.1667, 0.1754], ["Si", 0.8333, 0.5, 0.1754], ["Si", 0.0, 0.8333, 0.1754], ["Si", 0.0, 0.3333, 0.1754], ["C", 1.0, 0.5, 0.1898], ["C", 0.1667, 0.8333, 0.1898], ["C", 0.0, 0.0, 0.1898], ["C", 0.1667, 0.3333, 0.1898], ["C", 0.3333, 0.6667, 0.1898], ["C", 0.3333, 0.1667, 0.1898], ["C", 0.5, 0.5, 0.1898], ["C", 0.6667, 0.8333, 0.1898], ["C", 0.5, 1.0, 0.1898], ["C", 0.6667, 0.3333, 0.1898], ["C", 0.8333, 0.6667, 0.1898], ["C", 0.8333, 0.1667, 0.1898], ["Si", 1.0, 0.5, 0.2338], ["Si", 0.1667, 0.8333, 0.2338], ["Si", 0.0, 0.0, 0.2338], ["Si", 0.1667, 0.3333, 0.2338], ["Si", 0.3333, 0.6667, 0.2338], ["Si", 0.3333, 0.1667, 0.2338], ["Si", 0.5, 0.5, 0.2338], ["Si", 0.6667, 0.8333, 0.2338], ["Si", 0.5, 1.0, 0.2338], ["Si", 0.6667, 0.3333, 0.2338], ["Si", 0.8333, 0.6667, 0.2338], ["Si", 0.8333, 0.1667, 0.2338], ["C", 0.1667, 0.6667, 0.2484], ["C", 0.3333, 0.0, 0.2484], ["C", 0.1667, 0.1667, 0.2484], ["C", 0.3333, 0.5, 0.2484], ["C", 0.5, 0.8333, 0.2484], ["C", 0.5, 0.3333, 0.2484], ["C", 0.6667, 0.6667, 0.2484], ["C", 0.8333, 0.0, 0.2484], ["C", 0.6667, 0.1667, 0.2484], ["C", 0.8333, 0.5, 0.2484], ["C", 0.0, 0.8333, 0.2484], ["C", 0.0, 0.3333, 0.2484], ["H", 0.1667, 0.6667, 0.2733], ["H", 0.3333, 0.0, 0.2733], ["H", 0.1667, 0.1667, 0.2733], ["H", 0.3333, 0.5, 0.2733], ["H", 0.5, 0.8333, 0.2733], ["H", 0.5, 0.3333, 0.2733], ["H", 0.6667, 0.6667, 0.2733], ["H", 0.8333, 0.0, 0.2733], ["H", 0.6667, 0.1667, 0.2733], ["H", 0.8333, 0.5, 0.2733], ["H", 0.0, 0.8333, 0.2733], ["H", 0.0, 0.3333, 0.2733], ["O", 0.3567, 0.296, 0.7245], ["O", 0.7884, 0.1115, 0.7759], ["O", 0.0084, 0.8248, 0.9173], ["O", 0.9234, 0.3258, 0.7405], ["O", 0.8267, 0.8686, 0.8506], ["O", 0.8, 0.6296, 0.8242], ["O", 0.162, 0.5782, 0.86], ["O", 0.8214, 0.1832, 0.9589], ["O", 0.7974, 0.4851, 0.9087], ["Hf", 0.4459, 0.093, 0.8823], ["Be", 0.1612, 0.9136, 0.932], ["O", 0.0169, 0.9948, 0.6735], ["Hf", 0.3292, 0.3408, 0.8697], ["O", 0.2855, 0.1303, 0.8641], ["O", 0.3816, 0.9035, 0.8625], ["Be", 0.9131, 0.8999, 0.7514], ["O", 0.3167, 0.1752, 0.9646], ["Be", 0.658, 0.1749, 0.9456], ["Be", 0.1825, 0.0047, 0.6856], ["O", 0.5395, 0.0159, 0.9634], ["O", 0.327, 0.6936, 0.6744], ["O", 0.0789, 0.2721, 0.7803], ["Be", 0.9463, 0.1842, 0.758], ["Hf", 0.1693, 0.6889, 0.8205], ["Be", 0.7749, 0.0903, 0.8124], ["O", 0.6707, 0.2711, 0.7873], ["O", 0.8307, 0.1449, 0.6748], ["O", 0.5285, 0.4093, 0.7885], ["O", 0.3013, 0.0274, 0.9172], ["Be", 0.3387, 0.8508, 0.6882], ["O", 0.3845, 0.76, 0.8181], ["Be", 0.8629, 0.0169, 0.8645], ["O", 0.1766, 0.671, 0.9149], ["Hf", 0.9945, 0.2287, 0.9256], ["Be", 0.5064, 0.8895, 0.843], ["O", 0.4391, 0.8436, 0.9198], ["O", 0.1373, 0.3194, 0.9599], ["O", 0.5318, 0.8268, 0.7713], ["Be", 0.5594, 0.1269, 0.8067], ["O", 0.4364, 0.3061, 0.91], ["O", 0.3597, 0.8538, 0.7254], ["O", 0.1713, 0.51, 0.721], ["Be", 0.3297, 0.3143, 0.6877], ["O", 0.6578, 0.9629, 0.7242], ["O", 0.0284, 0.4707, 0.8111], ["Hf", 0.6347, 0.647, 0.7039], ["O", 0.5593, 0.4441, 0.8575], ["O", 0.4841, 0.4799, 0.6739], ["O", 0.3924, 0.9827, 0.79], ["Be", 0.4948, 0.8193, 0.7341], ["O", 0.5027, 0.1804, 0.8347], ["Be", 0.4187, 0.4651, 0.8007], ["O", 0.1274, 0.2937, 0.885], ["O", 0.9699, 0.073, 0.7376], ["Hf", 0.6727, 0.4141, 0.8236], ["O", 0.9813, 0.0008, 0.9608], ["Hf", 0.9808, 0.6209, 0.9298], ["Hf", 0.23, 0.8973, 0.7541], ["Be", 0.4745, 0.8967, 0.7947], ["O", 0.2952, 0.1291, 0.7711], ["O", 0.5626, 0.8171, 0.8655], ["O", 0.8253, 0.6593, 0.9603], ["O", 0.6071, 0.0121, 0.819], ["Hf", 0.6309, 0.6722, 0.8571], ["O", 0.8066, 0.8075, 0.7241], ["Be", 0.4513, 0.6809, 0.7944], ["O", 0.2897, 0.3266, 0.8229], ["O", 0.9801, 0.4749, 0.677], ["O", 0.1931, 0.0066, 0.7212], ["O", 0.8048, 0.8838, 0.7807], ["Be", 0.2388, 0.1499, 0.7386], ["O", 0.314, 0.1613, 0.6722], ["Be", 0.3496, 0.1759, 0.9322], ["O", 0.6885, 0.6705, 0.9069], ["Hf", 0.9242, 0.844, 0.8101], ["O", 0.9272, 0.3423, 0.9016], ["O", 0.6503, 0.3204, 0.9613], ["O", 0.9937, 0.5074, 0.9636], ["Hf", 0.8363, 0.8518, 0.9296], ["O", 0.6633, 0.8412, 0.9605], ["Be", 0.7357, 0.4701, 0.6907], ["O", 0.6835, 0.8184, 0.6726], ["Be", 0.7033, 0.9403, 0.7642], ["O", 0.4684, 0.6665, 0.7203], ["Be", 0.2884, 0.7648, 0.9407], ["O", 0.0206, 0.8505, 0.7675], ["O", 0.4963, 0.993, 0.6763], ["Be", 0.5201, 0.8586, 0.9505], ["O", 0.3596, 0.7103, 0.9649], ["Hf", 0.6176, 0.4743, 0.9291], ["O", 0.6669, 0.33, 0.6736], ["O", 0.1774, 0.8252, 0.9605], ["Be", 0.3162, 0.6042, 0.7041], ["Be", 0.0128, 0.4215, 0.7075], ["O", 0.666, 0.4821, 0.7233], ["O", 0.1971, 0.8622, 0.674], ["Be", 0.7488, 0.2273, 0.7573], ["Hf", 0.9893, 0.3636, 0.8541], ["O", 0.0826, 0.0643, 0.8155], ["Hf", 0.131, 0.4745, 0.7664], ["O", 0.1667, 0.6891, 0.7736], ["O", 0.7929, 0.6235, 0.6743], ["O", 0.33, 0.53, 0.7807], ["Hf", 0.5288, 0.3093, 0.7484], ["O", 0.8803, 0.144, 0.8416], ["O", 0.5126, 0.5035, 0.9627], ["O", 0.1279, 0.8514, 0.8251], ["O", 0.6357, 0.191, 0.9076], ["O", 0.4102, 0.5524, 0.8822], ["Be", 0.7761, 0.3371, 0.8932], ["Be", 0.1414, 0.2219, 0.8051], ["Hf", 0.3527, 0.7049, 0.8849], ["O", 0.6115, 0.1804, 0.7329], ["O", 0.5281, 0.6235, 0.8169], ["O", 0.7989, 0.3628, 0.8549], ["Hf", 0.85, 0.9954, 0.6991], ["Be", 0.5938, 0.0607, 0.7084], ["O", 0.1967, 0.3311, 0.6749], ["Hf", 0.2755, 0.0709, 0.8185], ["O", 0.8792, 0.027, 0.9024]]}, "definitions": "The barrier for holes is the channel's valence edge less the insulator's, and that for electrons is the insulator's conduction edge less the channel's. By our own rule, the glass's valence edge passes over one filled level for every 20 anions, which in oxides usually puts it 0.2 to 0.7 eV under the highest, and with nitrogen can put it further. Its conduction edge passes over up to as many empty levels that are spread over fewer than ten atoms.", "run_times": ["r²SCAN and HSE06 on the channel's crystal (8 atoms): 8 s on 16 vCPUs (Intel Xeon).", "melt, quench and vibrations of the glass with PET-MAD, 6 runs (120 atoms): 1,316 to 4,186 s each on 4 vCPUs (AMD EPYC, Intel Xeon).", "r²SCAN relaxation of the glass in the DFT code, 6 runs (120 atoms): 196 to 1,055 s each on 16 vCPUs (AMD EPYC, Intel Xeon).", "levels of the glass in the DFT code, once with HSE06 and twice with dielectric-dependent PBE0, 6 runs (120 atoms): 458 to 954 s each on 16 vCPUs (AMD EPYC, Intel Xeon).", "melt and quench of the insulator on the channel with PET-MAD, 10 runs (288 atoms): 1,137 to 2,599 s each on 16 vCPUs (AMD EPYC).", "r²SCAN relaxation of the stack in the DFT code, 10 runs (384 atoms): 212 to 496 s each on 16 vCPUs (Intel Xeon)."]}